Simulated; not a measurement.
{"formula": "TlSe", "space_group": "I4/mcm", "property": "the elastic constants, and the bulk, shear and Young's moduli, in HSE06+D3", "method": {"name": "small strains in HSE06, starting from the crystal as relaxed in HSE06+D3", "program": "dft", "run_in": "HSE06+D3", "as_run": ["The DFT code strained the relaxed crystal in HSE06+D3. Its stresses aren't corrected for its coarse k-mesh, since r²SCAN may not hold this insulator's state."], "in_general": "The crystal is relaxed in HSE06, with D3 dispersion if its ground state is in HSE06+D3 or has layers, chains or molecules, and strained slightly along each independent direction, in its magnetic order. Each cell's atoms are relaxed on a coarse k-mesh, and r²SCAN's change of stress on a fine one corrects for that, except in magnetic, correlated or nearly gapless insulators. The moduli are Hill's means at 0 K. The DFT code relaxes the crystal and each strained cell's atoms, and gives the stresses. Our own scripts combine them and fit the constants."}, "notes": ["The DFT code strained the relaxed crystal in HSE06+D3. Its stresses aren't corrected for its coarse k-mesh, since r²SCAN may not hold this insulator's state."], "values": {"bulk_modulus_in_HSE06+D3_in_GPa": 33, "shear_modulus_in_HSE06+D3_in_GPa": 18, "Young's_modulus_in_HSE06+D3_in_GPa": 46}, "structure": {"cell": {"a": 7.887, "c": 6.928}, "sites": [["Tl", "4a", 0, 0, 0.25], ["Tl", "4b", 0, 0.5, 0.25], ["Se", "8h", 0.1815, 0.6815, 0]], "relaxed_in": "HSE06+D3", "starting_structure": "a measured one from the Crystallography Open Database"}, "notes_on_the_results": {"notes": ["Elastic constants in GPa (atoms relaxed under strains of about 1%, x along a and y in the plane of a and b): C₁₁ = 52.3, C₁₂ = 18.7, C₁₃ = 19.7, C₃₃ = 80.0, C₄₄ = 16.4, C₆₆ = 16.4.", "A polycrystal, by Hill's mean: bulk modulus 32.8 GPa, shear modulus 18.0 GPa, Young's modulus 45.6 GPa, Poisson's ratio 0.27."]}, "run_times": {"this_calculation": ["HSE06+D3 relaxation in a fixed cell for the elastic constants, 5 runs (8 atoms, 45 k-points): from 59 s (4 steps) to 11 min (7 steps) on 16 vCPUs, summing to 26 min."]}}